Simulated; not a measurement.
{"formula": "KZr(HPO4)(PO4)", "space_group": "P2/c", "property": "doping limits", "method": {"name": "r²SCAN supercells of the charged native defects, at one k-point, corrected for their size, and set against HSE06's band edges", "program": "VASP 6.6.1, with our DFT code for the band edges and the permittivity, and pydefect 0.10.1 for the correction", "known_error": "Where two crystals' limits differed by 0.75 eV or more, the one with the lower value had reached the higher measured carrier density in 26 of 26 p-type pairs, mostly against three oxides, and 36 of 47 n-type ones, and in wide gaps the limits can be too hopeful by 0.7 eV or more."}, "notes": ["A limit is the Fermi level at which the first of these native defects costs nothing, and says nothing of whether a dopant dissolves or is shallow.", "The remaining notes are on the crystal's structure and ground state.", "The gap in r²SCAN is typically 20 to 30% too narrow, by our tests."], "values": {"host_band_gap_eV": 6.18, "p_type_limit_above_valence_band_eV": null, "n_type_limit_below_conduction_band_eV": null, "growth_for_these_limits": "the best for each doping", "are_only_lower_bounds": true}, "structure": {"cell": {"a": 9.278, "b": 5.382, "c": 16.589, "beta": 114.28}, "sites": [["K", "2e", 0, 0.0244, 0.25], ["K", "2f", 0.5, 0.9381, 0.25], ["Zr", "4g", 0.2527, 0.2256, 0.4982], ["H", "4g", 0.2528, 0.4634, 0.2425], ["P", "4g", 0.1627, 0.2733, 0.111], ["P", "4g", 0.3347, 0.2747, 0.8847], ["O", "4g", 0.0126, 0.2408, 0.4098], ["O", "4g", 0.1942, 0.4925, 0.5698], ["O", "4g", 0.2263, 0.0418, 0.0839], ["O", "4g", 0.254, 0.296, 0.7846], ["O", "4g", 0.2548, 0.2913, 0.2142], ["O", "4g", 0.2639, 0.0554, 0.9161], ["O", "4g", 0.3126, 0.4857, 0.4285], ["O", "4g", 0.4874, 0.2223, 0.5865]], "relaxed_in": "r²SCAN", "starting_structure": "a calculated one from the Materials Project"}, "ground_state": {"method": "r²SCAN", "program": "our DFT code", "energy_above_hull_meV_per_atom": 5, "magnetic_order": "none"}, "notes_on_the_results": {"notes": ["The limits are from vacancies of K, Zr, H, P and O; the vacancies of whole HPO₄ and PO₄ ions; interstitial K, Zr, H, P and O; the antisites O on K, O on Zr, O on H, O on P, K on O, Zr on O, Zr on K, H on O, P on O, P on Zr, P on H, K on Zr, Zr on P, H on Zr and H on P. Of the sites of O, only three were calculated. Net charges are in brackets, with any spin. With its electrons paired, each is taken at its usual charges, or, if it has none, at growing charges of both signs, up to one that is too great for it, and beyond 4 only as far as its ions' full charges lead. Unpaired electrons are tried where one of those states has a level for them. A listed state needn't be the defect's stable one anywhere in the gap, and at a high charge may include carriers that the host traps beside it. No molecular ion was calculated as an interstitial. The supercell has 104 atoms, and its images lie 10.7 Å apart. There, at one mean-value k-point, away from Γ, VASP relaxed 201 defect structures with PBEsol, and then, with r²SCAN, each defect's best at each charge that it held. A relaxation stops, often at its first step in the second functional, once it is predicted to gain under 4 meV more in the first or 8 meV in the second, and that gain is counted. One that runs out of steps may have up to 50 meV left. The size correction (after Kumagai and Oba) uses a static permittivity of 7.7 to 8.5 by axis.", "Aligned by the mean electrostatic potential, HSE06's valence-band top lies 0.81 eV below r²SCAN's, and its conduction-band bottom 0.36 eV above r²SCAN's, whose gap is 5.01 eV with the supercell's settings. HSE06 can make a gap this wide too narrow, and both limits too hopeful. In our tests the limits were up to 0.7 eV too hopeful in main-group oxides and nitrides, and the gaps fell shortest in salts, while those of titanates and a tantalate were about right. The chemical potentials are bounded by the crystal's competing phases, calculated in our DFT code with r²SCAN at 0 K, and by H₂ and O₂ at 1000 K and 1 bar, with free energies from CODATA and the NIST-JANAF tables. Any lower form of its own formula is ignored. These energies put the crystal 5 meV per atom above its competing phases of other formulas, which is within the functional's error, so it is taken as level with them, which narrows the chemical potentials' range or fixes them.", "p-type limit: not settled, since a calculation gave no energy for Zr on K (3+) and the whole cell rearranged around one form of K on O (3+), which might pin first. The structures that did settle put it at 1.54 eV or more, counted from the valence-band top into the gap. With the Fermi level at that value, interstitial H (+) costs nothing. This is with chemical potentials, counted from the elements at 0 K, of −3.72 eV for K, −10.44 eV for Zr, −1.18 eV for H, −5.23 eV for P and −1.10 eV for O, in equilibrium with O₂ gas at 1000 K and 1 bar, solid KH₂PO₄ from the Materials Project, solid KZr₂(PO₄)₃ from the Materials Project, solid KPO₃ from the Materials Project and solid ZrP₂O₇ (structure by analogy).", "In that growth, with the Fermi level at the valence-band top, the formation energies, in the order in which the donors would pin it, are −1.54 eV for interstitial H (+), −1.39 eV for interstitial K (+), −2.42 eV for the O vacancy (2+), −2.35 eV for the PO₄ vacancy (3+), −2.15 eV for K on O (3+), −2.61 eV for interstitial Zr (4+), −1.12 eV for the HPO₄ vacancy (3+, spin 1/2), −0.43 eV for the HPO₄ vacancy (2+), −0.45 eV for interstitial P (3+), 0.09 eV for interstitial Zr (3+, spin 1/2), 0.27 eV for Zr on O (5+, spin 1/2), 0.13 eV for K on O (2+, spin 1/2), 0.42 eV for P on H (2+), 1.30 eV for Zr on O (4+), 0.42 eV for H on O (+), 1.90 eV for P on Zr (2+, spin 1/2), 2.96 eV for P on O (3+), 2.15 eV for the PO₄ vacancy (2+, spin 1/2), 2.60 eV for interstitial P (2+, spin 1/2), 4.07 eV for Zr on O (3+, spin 1/2), 1.65 eV for P on Zr (+), 1.89 eV for O on H (+), 4.51 eV for O on Zr (2+), 4.74 eV for P on O (2+, spin 1/2), 2.56 eV for K on O (+), 2.61 eV for the O vacancy (+, spin 1/2), 2.95 eV for P on H (+, spin 1/2), 8.15 eV for Zr on O (2+), 4.27 eV for the HPO₄ vacancy (+, spin 1/2), 5.79 eV for P on O (+), 10.21 eV for O on P (+) and 12.43 eV for Zr on O (+, spin 1/2). Where a defect costs more at a greater charge, by these energies it never takes that charge with the Fermi level in the gap. For a lower form of interstitial Zr (4+), O on K (+), a lower form of Zr on O (2+) and a lower form of P on O (3+) there is only a rough estimate from PBEsol, by which each would pin the Fermi level later. Interstitial H (+) has 1 O at 1.06 Å, and one O atom has moved 0.8 Å towards it.", "n-type limit: not settled, since a calculation gave no energy for the P vacancy (5−), interstitial O (2−) and H on P (4−), which might pin first. The structures that did settle put it at 2.10 eV or more, counted from the conduction-band bottom into the gap. With the Fermi level at that value, the K vacancy (−) and the H vacancy (−) cost nothing. This is with chemical potentials, counted from the elements at 0 K, of −2.90 eV for K, −8.21 eV for Zr, −0.71 eV for H, −3.24 eV for P and −2.04 eV for O, in equilibrium with H₂ gas at 1000 K and 1 bar, solid KH₂PO₄ from the Materials Project, solid KZr₂(PO₄)₃ from the Materials Project and solid KPO₃ from the Materials Project.", "In that growth, with the Fermi level at the conduction-band bottom, the formation energies, in the order in which the acceptors would pin it, are −2.10 eV for the K vacancy (−), −2.10 eV for the H vacancy (−), −5.42 eV for K on Zr (3−), −4.64 eV for H on Zr (3−), −5.58 eV for the Zr vacancy (4−), −2.40 eV for the Zr vacancy (3−, spin 1/2), −1.48 eV for K on Zr (2−, spin 1/2), −0.55 eV for H on Zr (2−, spin 1/2), 1.03 eV for O on P (5−), 0.91 eV for O on Zr (3−, spin 1/2), 2.75 eV for O on P (4−, spin 1/2), 0.69 eV for interstitial H (−), 3.52 eV for O on P (3−), 1.43 eV for Zr on P (−), 1.90 eV for O on K (−), 3.98 eV for O on Zr (2−), 2.03 eV for O on H (−), 6.22 eV for K on O (3−), 6.20 eV for O on P (2−, spin 1/2), 4.32 eV for P on O (−), 5.43 eV for K on O (−, spin 1), 11.79 eV for Zr on O (2−), 7.92 eV for O on Zr (−, spin 1/2), 9.89 eV for O on P (−) and 11.64 eV for Zr on O (−, spin 1/2). Where a defect costs more at a greater charge, by these energies it never takes that charge with the Fermi level in the gap. For O on H (3−) there is only a rough estimate from PBEsol, by which it would pin the Fermi level later. Around the K vacancy (−), its 8 nearest O (at first 2.78 to 3.03 Å away) move about 0.05 Å outwards, its 2 nearest H (at first 3.37 Å away) move about 0.05 Å inwards, and its 2 nearest P (at first 3.39 Å away) move by under 0.05 Å on average.", "Interstitial P (5+), interstitial P (4+), O on K (3+), O on Zr (3+), O on H (3+), O on H (2+), O on P (3+), O on P (2+), Zr on O (6+), P on O (5+), P on O (4+), P on H (4+) and P on H (3+) are left out, since each doesn't hold that charge here, and takes electrons from the valence band or from distant atoms. K on O (2−), Zr on O (4−), Zr on O (3−), P on O (3−) and P on O (2−) are left out, since each doesn't hold that charge here, and gives electrons to the conduction band or to distant atoms. O on K (2+), O on Zr (4+), O on Zr (+), O on K (3−), O on Zr (4−), O on Zr (6−) and O on P (7−) are left out, since each gave no energy, so a limit may in truth lie deeper in the gap. Whether a defect holds a charge was tested only in PBEsol or r²SCAN, so a state that is left out might be held with the Fermi level between r²SCAN's band edge and HSE06's. One of the runs for each of O on K (+), O on K (3+), Zr on O (4+), Zr on O (6+), P on O (5+), O on K (−), O on H (3−), O on P (−) and O on P (5−) gave no usable energy, so a cheaper form may have been missed. A hole or an electron in a wide orbital that is made of a band's own states is taken to move with that band's edge from r²SCAN to HSE06. The formation energies above include that change, which is 0.81 eV for P on Zr (2+, spin 1/2)."]}, "run_times": {"this_property": ["Our DFT code, r²SCAN single point (52 atoms, 12 k-points): 11 s on 16 vCPUs (AMD EPYC).", "Our DFT code, HSE06 single point with band energies (52 atoms, 8 k-points, bands at 3 k-points): 2.7 min on 32 vCPUs (AMD EPYC).", "Our DFT code, r²SCAN single point with band energies (52 atoms, 30 k-points, bands at 4 k-points): 17 s on 16 vCPUs (AMD EPYC).", "Our DFT code, r²SCAN DFPT Γ-point phonons, permittivity and Born charges with their ground state (52 atoms, 12 k-points, further k-points of its own for the field's response): 2.7 min on 16 vCPUs (AMD EPYC).", "pydefect, finite-size charge corrections, 217 runs: 2 to 5 s each on 4 vCPUs, summing to 8.8 min.", "Its runs, timed or not, include those on the perfect crystal, and any on an element, but not those behind its hull of competing phases."]}}